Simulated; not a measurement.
{"formula": "CaWO4", "space_group": "I4_1/a", "property": "the elastic constants, and the bulk, shear and Young's moduli", "method": {"name": "small strains, starting from the crystal as relaxed in AM05", "program": "VASP 6.6.1", "run_in": "AM05", "as_run": ["VASP strained the relaxed crystal, in AM05."], "in_general": "The cell is strained slightly along each independent direction, its atoms are relaxed, and the elastic constants are read from the stresses, in the ground state's own method and magnetic order. The moduli are Hill's means for a dense polycrystal at 0 K. They say how a perfect crystal gives at first, and nothing of when it yields or breaks. Our DFT code, VASP or ABINIT gives the forces and stresses, and our own scripts fit the constants to them. Outside our DFT code they also relax the atoms, and they correct VASP's stress for its cutoff."}, "notes": ["VASP strained the relaxed crystal, in AM05."], "structure": {"origin_choice": 2, "cell": {"a": 5.246, "c": 11.333}, "sites": [["Ca", "4a", 0, 0.25, 0.125], ["W", "4b", 0, 0.25, 0.625], ["O", "16f", 0.1527, 0.008, 0.7113]], "relaxed_in": "AM05", "starting_structure": "a measured one from the Crystallography Open Database"}, "values": {"bulk_modulus_in_GPa": 76, "shear_modulus_in_GPa": 32, "Young's_modulus_in_GPa": 84}, "notes_on_the_results": {"notes": ["Elastic constants in GPa (atoms relaxed under strains of about 1%, x along a and y in the plane of a and b): C₁₁ = 135, C₁₂ = 59.1, C₁₃ = 43.6, C₃₃ = 120, C₄₄ = 27.6, C₆₆ = 33.2, C₁₆ = −17.3.", "A polycrystal, by Hill's mean: bulk modulus 75.6 GPa, shear modulus 31.7 GPa, Young's modulus 83.5 GPa, Poisson's ratio 0.32."]}, "run_times": {"this_calculation": ["The learned potential PET-OMat, finite-difference Hessian to precondition DFT's relaxation, 5 runs (12 atoms): 7 to 14 s each on 4 vCPUs (AMD EPYC), summing to 61 s.", "VASP, AM05 relaxation in a fixed cell for the elastic constants, 5 runs (12 atoms, 128 k-points): from 2.3 min (3 steps) to 13 min (5 steps) on 16 vCPUs, summing to 36 min.", "Together these used 9.6 vCPU-hours."]}}